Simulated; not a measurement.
{"formula": "Cs2Zn3S4", "space_group": "Ibam", "property": "orbital make-up of the electronic states", "method": {"name": "r²SCAN+rVV10, with Löwdin's projections of the states", "program": "our DFT code", "known_error": "In our tests on 61 crystals, our DFT code and VASP agreed within 0.05 eV on a centre and 1 point on a share nine times in ten, but another choice of orbitals often changes a share by 10 to 60% of itself, and typically moves a centre by 0.1 eV, or by 0.3 for an early metal's d and 0.7 for a metal's p."}, "notes": ["Our DFT code projects the states on free atoms' orbitals, made orthogonal by Löwdin's method, and our own script averages over energy, so counts and shares are approximate.", "A shell's centre is the mean energy of the middle 80% of its filled states, over all its element's atoms, and its marks are the means around their 10% and 90% points. Its count includes its share of the bonds, so a formally empty shell has one too.", "In our tests against measurement (in arXiv:1505.05245 and arXiv:2007.11150), r²SCAN put the d states of Zn and Cd 1.6 to 3.2 eV too high.", "Energies are from the valence-band top, and states are counted down to −17 eV. A shell may have gaps between its marks, so its centre is a mean and needn't be a level. Weight in a distant band can pull a mark far out, and the centre too.", "The shares of the highest filled and the lowest empty state are means over any states that are degenerate with them. Those within 0.3 eV can differ, since a flatter band nearby can outweigh that state.", "The empty d shell of Cs isn't projected on, so the other atoms' shares take in part of that weight.", "These states are calculated without spin–orbit coupling, which would split Cs 5p.", "The remaining notes are on the crystal's structure and ground state.", "The gap in r²SCAN+rVV10 is typically 20 to 30% too narrow, by our tests."], "caution": "Some of these results are doubtful; see the notes after them.", "structure": {"cell": {"a": 5.785, "b": 11.265, "c": 13.848}, "sites": [["Cs", "8j", 0.2337, 0.3796, 0], ["Zn", "4a", 0, 0, 0.25], ["Zn", "8g", 0, 0.2743, 0.25], ["S", "16k", 0.2213, 0.1329, 0.1561]], "relaxed_in": "r²SCAN+rVV10", "starting_structure": "a calculated one from the Materials Project"}, "values": {"filled_shells": {"Cs 5p": {"electrons_per_atom": 6.0, "centre_eV": -7.84, "lower_mark_eV": -8.3, "upper_mark_eV": -7.2}, "Zn 3d": {"electrons_per_atom": 10.0, "centre_eV": -5.84, "lower_mark_eV": -6.2, "upper_mark_eV": -5.2}, "S 3p": {"electrons_per_atom": 5.3, "centre_eV": -1.78, "lower_mark_eV": -4.7, "upper_mark_eV": -0.4}}, "shares_within_0.3_eV_of_the_valence_band_top_percent": {"S 3p": 91, "Zn 3d": 7, "the rest": 3}, "shares_within_0.3_eV_of_the_conduction_band_bottom_percent": {"S 3p": 5, "the rest": 95}, "shares_of_the_highest_filled_state_percent": {"S 3p": 91, "Zn 3d": 7, "the rest": 3}, "shares_of_the_lowest_empty_state_percent": {"S 3p": 6, "the rest": 93}}, "ground_state": {"method": "r²SCAN+rVV10", "program": "our DFT code", "energy_above_hull_meV_per_atom": 0, "magnetic_order": "none"}, "notes_on_the_results": {"notes": ["The highest energy at which Cs 5p holds most of the states is −7.28 eV, and the next band begins 0.95 eV above that.", "The rest of the states lies in shells that aren't named, such as most elements' outer s, or in no orbital, as between the atoms. At the conduction-band bottom it is so large that the named shells are a poor description. Most metals' empty p shells aren't projected on, so their neighbours' counts and shares take in part of that weight."]}, "run_times": {"this_property": ["Our DFT code, r²SCAN+rVV10 single point with density of states (18 atoms, 5×5×5 k-mesh, 11×11×11 k-mesh for the density of states): 60 s on 16 vCPUs (AMD EPYC)."]}}